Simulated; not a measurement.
{"formula": "PdO2", "space_group": "P6_3mc", "property": "spin–orbit splittings at the band edges", "method": {"name": "r²SCAN with spin–orbit coupling", "program": "dft", "known_error": "In our tests on 11 semiconductors with no atom heavier than tellurium, r²SCAN's split-off energies were typically 5% under the measured ones (in Carrier and Wei, arXiv:cond-mat/0403409), while its gaps are usually too narrow, and its spin splittings have had only one test against measurement (Sakano et al., arXiv:1205.3005)."}, "notes": ["The bands, and so the gap, were made self-consistent with spin–orbit coupling, with no atom moved.", "Coordinates of k are in the reciprocal axes of the conventional cell.", "The remaining notes are on the crystal's structure and ground state.", "In our tests on compounds of Rh, Ir, Pd, Pt or Au with oxygen or a halogen, the gap in r²SCAN+rVV10 was typically 30 to 50% narrower than HSE06's, which may itself be too wide."], "caution": "The crystal's structure or ground state is in some doubt; see the notes after the results.", "structure": {"cell": {"a": 3.049, "c": 8.374}, "sites": [["Pd", "2b", "1/3", "2/3", 0], ["O", "2a", 0, 0, 0.1157], ["O", "2b", "1/3", "2/3", 0.3844]], "relaxed_in": "r²SCAN+rVV10", "starting_structure": "a calculated one from the Alexandria database"}, "values": {"r²SCAN_gap_without_the_coupling_eV": 1.29, "r²SCAN_gap_with_the_coupling_eV": 1.29, "valence_top_at": "near k = (0.13, 0, 0)", "conduction_bottom_at": "near k = (0.32, 0, 0)", "valence_spin_splitting_meV": 3, "conduction_spin_splitting_meV": 2}, "ground_state": {"method": "r²SCAN+rVV10", "program": "dft", "energy_above_hull_meV_per_atom": 32, "magnetic_order": "none"}, "notes_on_the_results": {"notes": ["Without the coupling, neither edge is a threefold level that lies clear of the other bands, so no split-off energy is given.", "Spins at the valence edge: the band's two branches lie 3.2 meV apart. The edge is a valley away from the k-points at which time reversal makes them meet, so it has no linear coefficient.", "Spins at the conduction edge: the band's two branches lie 1.7 meV apart. The edge is a valley away from the k-points at which time reversal makes them meet, so it has no linear coefficient.", "The remaining notes are on the crystal's structure and ground state.", "The crystal lies 32 meV per atom above another structure of this formula, one built by analogy with a form of PtO₂, in space group Pnnm."]}, "run_times": {"this_property": ["r²SCAN single point, 2 runs (6 atoms): 5 s (192 k-points) and 7 s (720 k-points) on 4 vCPUs (AMD EPYC).", "r²SCAN single point with band energies, 3 runs (6 atoms, 192 k-points): from 5 s (bands at 10 k-points) to 8 s (bands at 92 k-points) on 4 vCPUs (AMD EPYC), summing to 20 s.", "r²SCAN+SOC single point with band energies (6 atoms, 192 k-points, with a search for the band edges over many further k-points): 9 s on 16 vCPUs (AMD EPYC).", "Together these used 4.5 vCPU-minutes."]}}